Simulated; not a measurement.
{"formula": "Zr6FeAl2H10", "space_group": "P-62c", "property": "orbital make-up of the electronic states", "method": {"name": "r²SCAN, with Löwdin's projections of the states", "program": "our DFT code", "known_error": "In our tests on 61 crystals, our DFT code and VASP agreed within 0.05 eV on a centre and 1 point on a share nine times in ten, but another choice of orbitals often changes a share by 10 to 60% of itself, and typically moves a centre by 0.1 eV, or by 0.3 for an early metal's d and 0.7 for a metal's p."}, "notes": ["Our DFT code projects the states on free atoms' orbitals, made orthogonal by Löwdin's method, and our own script averages over energy, so counts and shares are approximate.", "A shell's centre is the mean energy of the middle 80% of its filled states, over all its element's atoms, and its marks are the means around their 10% and 90% points. Its count includes its share of the bonds, so a formally empty shell has one too.", "Energies are from the Fermi level, and states are counted down to −12 eV, or −17 for Zr 4d and Al 3p. A shell may have gaps between its marks, so its centre is a mean and needn't be a level. Weight in a distant band can pull a mark far out, and the centre too.", "Densities of states are of both spins, and are converged to about 5%, except beside narrow peaks and in dips. Those at the Fermi level are averaged over about 0.1 eV, so beside a steep edge they take in its tail.", "The rest of the states lies in shells that aren't named, such as most elements' outer s, or in no orbital, as between the atoms. Most metals' empty p shells aren't projected on, so their neighbours' counts and shares take in part of that weight.", "The remaining notes are on the crystal's structure and ground state.", "r²SCAN can give a metal moments that are too large, or that the real one lacks, and can choose the wrong order."], "values": {"filled_shells": {"Zr 4d": {"electrons_per_atom": 3.1, "centre_eV": -2.86, "lower_mark_eV": -6.6, "upper_mark_eV": -0.4}, "Fe 3d": {"electrons_per_atom": 6.9, "centre_eV": -2.14, "lower_mark_eV": -5.3, "upper_mark_eV": -0.8}, "Al 3p": {"electrons_per_atom": 2.3, "centre_eV": -2.27, "lower_mark_eV": -6.0, "upper_mark_eV": -0.9}, "H 1s": {"electrons_per_atom": 1.1, "centre_eV": -6.42, "lower_mark_eV": -8.4, "upper_mark_eV": -4.0}}, "states_at_the_fermi_level_per_eV_per_atom": 0.28, "mean_states_per_eV_per_atom_in_ranges_from_the_fermi_level": {"−1.5 to 0 eV": 0.35, "−0.3 to 0 eV": 0.33, "0 to 0.3 eV": 0.2, "0 to 1.5 eV": 0.33}, "shares_at_the_fermi_level_percent": {"Zr 4d": 75, "Fe 3d": 12, "Al 3p": 5, "H 1s": 2, "the rest": 5}, "states_at_the_fermi_level_per_eV_per_atom_of_its_element": {"Zr 4d": 0.66, "Fe 3d": 0.63, "Al 3p": 0.14, "H 1s": 0.012}}, "structure": {"cell": {"a": 8.115, "c": 7.104}, "sites": [["Zr", "6g", 0.2606, 0, 0], ["Zr", "6h", 0.049, 0.6235, 0.25], ["Fe", "2b", 0, 0, 0.25], ["Al", "4f", "1/3", "2/3", 0.5534], ["H", "2a", 0, 0, 0], ["H", "6g", 0.7184, 0, 0], ["H", "6h", 0.1167, 0.4089, 0.25], ["H", "6h", 0.2402, 0.1198, 0.25]], "relaxed_in": "r²SCAN", "starting_structure": "a calculated one from the Materials Cloud three-dimensional crystals database, as copied in the data set Massive Atomic Diversity"}, "ground_state": {"method": "r²SCAN", "program": "our DFT code", "energy_above_hull_meV_per_atom": 130, "magnetic_order": "antiferromagnetic"}, "notes_on_the_results": {"notes": ["Within 1.5 eV of the Fermi level the density of states, per eV and atom and averaged over about 0.1 eV, is highest (0.51) at −1.25 eV. It stays above half of that from −2.78 to +0.08 eV, which reaches beyond those 1.5 eV. Within 1.5 eV of the Fermi level it is lowest (0.18) at +0.20 eV."]}, "run_times": {"this_property": ["Our DFT code, r²SCAN single point with density of states (38 atoms, 5×5×5 k-mesh, 10×10×10 k-mesh for the density of states, spin-polarised): 2.8 min on 16 vCPUs (AMD EPYC)."]}}